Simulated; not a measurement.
{"property": "capture of carriers at a defect's level", "host": "silicon", "formula": "Si", "space_group": "Fd-3m", "defect": "an interstitial Hf", "symbol": "Hf_i", "level": "(+2/+1)", "series": ["Capture at the levels of Hf_i in silicon", "Capture at the (+2/+1) level of Hf_i in silicon, alone and with a neighbouring defect", "Capture at the (+2/+1) level of interstitials in silicon", "Capture at the (+2/+1) level of interstitial Hf, in several hosts"], "method": "Every value is calculated by DFT, and not measured, in our plane-wave PAW DFT code. Each is under its method's name: the screened hybrid HSE06; DD-r²SCAN, which is r²SCAN with a share of 1/ε∞ = 0.089 of unscreened exact exchange; the middle-range hybrid HISS; or plain r²SCAN, whose gap is too narrow. The cell has 216 sites, on r²SCAN's lattice, with a shifted 2×2×2 k-mesh and smooth cutoffs centred on 300 eV (HSE06 and HISS) and 330 eV (DD-r²SCAN and r²SCAN). Each charge's start came from a search of many sites, shapes and spins in r²SCAN and HSE06. HSE06 relaxed those starts. To find two states that a downhill path joins, one charge's structure is then given the other charge and relaxed. Each method relaxed both states at those spins, and followed each along the line through the minima, with closed shells kept unpolarised. Lower electronic states were searched for at both minima's structures, and not at the other points. The points take a looser SCF tolerance than the default, which moved a test's energy by under 0.2 meV. Where the carrier leaves its orbital on the defect, the difference of the two curves is extended as a straight line. Levels have Kumagai and Oba's correction (Phys. Rev. B 89, 195205), and count from that method's own band edges. Cross-sections follow Alkauskas, Yan and Van de Walle (Phys. Rev. B 90, 075202), on each method's anharmonic curves. All take HSE06's electron–phonon coupling with the bands within 26 meV of the edge, uncorrected for the cell's charge, and a point charge's Sommerfeld factor at HSE06's harmonic mean mass. That analysis is by our own code. There is no spin–orbit coupling, dispersion term, vibrational entropy or narrowing of the gap by vibrations.", "lab_check": {"result": "This kind missed most of the marks that were set before it was compared with measurements. Only its levels passed. The figures are HSE06's, mostly for Si, Ge and GaN, and no gate oxide or silicon nitride was checked.", "levels": "Passed in HSE06 and DD-r²SCAN, and missed in the other two. 55 of 57 were found, and missed by 0.13 eV on average (10% of the gap), and by up to 0.67. DD-r²SCAN's missed by 0.13, HISS's by 0.18 and r²SCAN's by 0.28. Differences within a host missed by 0.14 eV, which is 90% of their mean size, though those over 0.2 eV had the right sign in 93% of pairs. The only three in oxides (Ga₂O₃ and ZnO) were all about 0.4 eV too shallow (34 to 71% of their depth). HSE06's gaps of GaN and AlN are 8% too narrow, and the other hybrids' 5 to 16% too wide. Oxides' gaps may be further off.", "relaxation_energies": "Missed. 20 were too large by 0.17 eV on average (53% of the measured mean), as an offset and not a factor, and the other hybrids' were larger still. In GaN about 0.07 eV of that comes from how the measured ones are defined. Changes within a host were good to 28%, and those over 0.1 eV had the right sign in 96% of pairs. Ten phonon energies were 37% too low, largely as they leave out the ions beyond the cell.", "light": "Missed. All 16 energies were too low, by 0.45 eV on average (17%; DD-r²SCAN's missed by 12% and HISS's by 11%) and by up to 1.3 in ZnO, though changes over 0.2 eV within a host all had the right sign. Ten widths in GaN were within 11% on average, but their order was unreliable.", "cross_sections": "Missed badly. 30 of 44 got a value. The 16 that release under three times their relaxation energy were off by a median factor of 10, and by up to 10⁵. The other 14 were off by a median factor of about 6,000, and by up to 10¹⁰ or more, nearly all too low, as were all 7 at attractive centres.", "barriers": "Missed. The cross-sections' own had a value for only 11, which missed by 0.02 eV on average, or as much as their size. Of the 16 classical barriers on the curves, 8 were under 0.1 eV, and the rest were 0.12 to 2.3 eV. So a high barrier or a small cross-section here doesn't show that the real capture is slow."}, "known_error": "A random sample, of 69 levels of 25 defects, was repeated in HSE06 in a cell about twice as large, at one k-point. In gaps over 2 eV the levels moved by 0.3% of the gap on average, the relaxation energies by 1.5% of their mean and the barriers by 5% of theirs. In narrower gaps those were 1.3%, 7% and 27%, the last mostly in a few cases. Cross-sections typically moved under twofold, but at worst by over 10⁵ (in Ge). By the later, fuller set of those repeats, about one in nine distances between the minima, and one in seven Huang–Rhys factors, moved by 10% or more. Searching 26 crossings in all coordinates changed their barriers by about 20% of their mean, and lowered 5 by over 0.1 eV. In a small cell, VASP's HSE06 repeated 172 sums of the two relaxation energies to 0.3% of their mean in the wider gaps, and to 0.5% in the narrower. In one more it ended in another electronic state, and was 55% higher. A barrier that rests on an extended curve is rough. Searching 47 defects again, with three times the random moves, found a state that was over 0.1 eV lower at 5 of their 154 stable charges (3%), all in oxides.", "definitions": "Q is the mass-weighted distance along the straight line from the higher charge's minimum (x = 0) to the lower's (x = 1). A charge's relaxation energy is its energy at the other's structure above its own minimum. Its phonon energy is from the cell's curvature along Q about that minimum, and its Huang–Rhys factor counts the phonons in its relaxation. A barrier on the curves is the least classical energy at which the two states meet, with the carrier at its band's edge. Tunnelling or a crossing off the line can make a real activation energy far lower, and a repulsive centre's field adds to it. Marcus's is (released − λ)²/4λ, for the mean relaxation energy λ, where the two are within twofold. A capture is inverted if it releases more than the final charge's relaxation energy. Light's energies are vertical ones, between the level and that band's edge. They're given where they lie in the gap and both charges keep the carrier on the defect, and don't show that it glows. A width is at half height, for a Gaussian. It takes one vibration along the line for all those in the cell, and so is narrower than they would give wherever soft and stiff ones both take part. A cross-section is for direct capture by many phonons alone, into one final structure, and is the coefficient over √(3kT/m), with the density-of-states mass. It leaves out capture through excited or hydrogen-like states, other vibrations, Auger capture and light, so a real one can be far larger. The carrier is taken to be in its band, though many oxides trap holes by themselves. A host's atom between the sites, with an empty site beside it, has sometimes just swung aside by about 1 Å, with its bonds whole. A small v is a vacancy.", "notes_with_values_in_HSE06_unless_they_name_another_method": ["Some of these results are doubtful; see the notes after them."], "band_gap_eV": {"HSE06": 1.14, "DD-r²SCAN": 1.15, "HISS": 1.42, "r²SCAN": 0.77}, "level_above_valence_band_eV": {"HSE06": 0.34, "DD-r²SCAN": 0.29, "HISS": 0.54, "r²SCAN": 0.09}, "distance_between_the_minima_u½Å": {"HSE06": 0.96, "DD-r²SCAN": 0.97, "HISS": 0.97, "r²SCAN": 0.92}, "longest_move_of_an_atom_Å": {"HSE06": 0.06, "DD-r²SCAN": 0.06, "HISS": 0.06, "r²SCAN": 0.06}, "states": [{"charge": 2, "net_spin_μB": 2, "structure_in_HSE06": "One Hf lies between the sites, with 10 Si at 2.52 to 2.84 Å.", "relaxation_energy_eV": {"HSE06": 0.08, "DD-r²SCAN": 0.08, "HISS": 0.09, "r²SCAN": 0.07}, "phonon_energy_meV": {"HSE06": 26, "DD-r²SCAN": 26, "HISS": 27, "r²SCAN": 26}, "Huang_Rhys_factor": {"HSE06": 3.0, "DD-r²SCAN": 3.0, "HISS": 3.2, "r²SCAN": 2.7}}, {"charge": 1, "net_spin_μB": 3, "structure_in_HSE06": "One Hf lies between the sites, with 10 Si at 2.52 to 2.80 Å.", "relaxation_energy_eV": {"HSE06": 0.08, "DD-r²SCAN": 0.08, "HISS": 0.08, "r²SCAN": 0.07}, "phonon_energy_meV": {"HSE06": 27, "DD-r²SCAN": 27, "HISS": 28, "r²SCAN": 27}, "Huang_Rhys_factor": {"HSE06": 2.8, "DD-r²SCAN": 2.9, "HISS": 3.0, "r²SCAN": 2.5}}], "electron_capture": {"reaction": "Hf_i(+2) + e⁻ → Hf_i(+1)", "centre": "attractive", "energy_released_eV": {"HSE06": 0.8, "DD-r²SCAN": 0.86, "HISS": 0.88, "r²SCAN": 0.69}, "barrier_rests_on_an_extended_curve_in": "HSE06, DD-r²SCAN, HISS and r²SCAN", "barrier_on_the_curves_eV": {"HSE06": "over 2.5", "DD-r²SCAN": "over 2.5", "HISS": "over 2.5", "r²SCAN": "1.3 to over 2.5, by where the extension begins"}, "Marcus's_barrier_eV": {"HSE06": 1.68, "DD-r²SCAN": 1.93, "HISS": 1.87, "r²SCAN": 1.39}, "emitted_light_eV": {"HSE06": 0.72, "DD-r²SCAN": 0.78, "HISS": 0.8, "r²SCAN": 0.62}, "its_width_at_0_K_eV": {"HSE06": 0.1, "DD-r²SCAN": 0.1, "HISS": 0.11, "r²SCAN": 0.1}, "absorbed_light_that_frees_the_carrier_eV": {"HSE06": 0.88, "DD-r²SCAN": 0.94, "HISS": 0.97, "r²SCAN": 0.76}, "doubts_on_the_cross_section": "In HSE06 the capture releases over three times its relaxation energy, where one vibration gives far too little, and other routes usually take over. An attractive centre often captures much faster through its hydrogen-like states.", "direct_multiphonon_cross_section_at_300_K_cm²": {"HSE06": "under 1e-24", "DD-r²SCAN": "under 1e-24", "HISS": "under 1e-24"}, "in_HSE06": {"coupling_eV_per_u½Å": 0.033, "coupling_taken_at": "Hf_i(+1)", "Sommerfeld_factor_at_300_K": 15.0}}, "hole_capture": {"reaction": "Hf_i(+1) + h⁺ → Hf_i(+2)", "centre": "repulsive", "energy_released_eV": {"HSE06": 0.34, "DD-r²SCAN": 0.29, "HISS": 0.54, "r²SCAN": 0.09}, "barrier_rests_on_an_extended_curve_in": "HSE06, DD-r²SCAN, HISS and r²SCAN", "barrier_on_the_curves_eV": {"HSE06": 0.24, "DD-r²SCAN": 0.15, "HISS": 0.66, "r²SCAN": 0.0}, "Marcus's_barrier_eV": {"HSE06": 0.23, "DD-r²SCAN": 0.14, "HISS": 0.6, "r²SCAN": 0.0}, "emitted_light_eV": {"HSE06": 0.26, "DD-r²SCAN": 0.21, "HISS": 0.45}, "its_width_at_0_K_eV": {"HSE06": 0.11, "DD-r²SCAN": 0.11, "HISS": 0.12}, "absorbed_light_that_frees_the_carrier_eV": {"HSE06": 0.42, "DD-r²SCAN": 0.37, "HISS": 0.62, "r²SCAN": 0.15}, "doubts_on_the_cross_section": "In HSE06 the capture releases over three times its relaxation energy, where one vibration gives far too little, and other routes usually take over.", "direct_multiphonon_cross_section_at_300_K_cm²": {"HSE06": 9.2e-20, "DD-r²SCAN": 5.3e-19, "HISS": 5.6e-23, "r²SCAN": 9e-18}, "its_range_among_the_hybrids_in_decades": 4.0, "in_HSE06": {"coupling_eV_per_u½Å": 0.0036, "coupling_taken_at": "Hf_i(+2)", "Sommerfeld_factor_at_300_K": 0.042, "coefficient_at_300_K_cm³_per_s": 1.4e-12, "cross_section_cm²": {"150 K": 7.2e-21, "450 K": 4.3e-19}, "its_activation_energy_near_300_K_eV": 0.1}}, "agreement_between_methods": {"the_level_lies": {"in the gap's lower half": "HSE06, DD-r²SCAN, HISS and r²SCAN"}, "the_lower_barrier_on_the_curves_is": {"the hole's": "HSE06, DD-r²SCAN and HISS"}, "the_electron's_capture_is": {"inverted": "HSE06, DD-r²SCAN, HISS and r²SCAN"}, "the_hole's_capture_is": {"inverted": "HSE06, DD-r²SCAN, HISS and r²SCAN"}, "range_of_λ_among_the_hybrids_as_percent_of_its_mean": 10}, "atoms_in_HSE06": {"orbital_that_takes_the_carrier": "By Löwdin's projections at x = 0.5 and one k-point, which can make like atoms differ, it has 33% on Hf1 (mostly d), 9% on Si5 (mostly p), 9% on Si6 (mostly p) and 9% on Si7 (mostly p), and 7% on the half of the atoms that is furthest from the defect.", "bonds_and_near_distances_that_change_most_Å_from_+2_to_+1": ["Si5–Si2 2.522 → 2.458", "Si6–Si3 2.521 → 2.458", "Si7–Si1 2.522 → 2.458", "Si4–Hf1 2.567 → 2.518", "Si10–Hf1 2.845 → 2.801", "Si9–Hf1 2.845 → 2.801"], "columns": "atom | place at x = 0, in Å from the defect's middle | move to x = 1, in Å | moments at x = 0 and 1, in μB", "nearest_atoms": ["Hf1 | 0.00 0.00 0.00 | -0.01 -0.01 0.01 | 0.61 0.84", "Si1 | 1.40 -1.48 1.48 | 0.04 0.02 -0.02 | 0.06 0.10", "Si2 | -1.48 1.40 1.48 | 0.02 0.04 -0.02 | 0.06 0.10", "Si3 | -1.48 -1.48 -1.40 | 0.02 0.02 -0.04 | 0.06 0.10", "Si4 | 1.48 1.48 -1.48 | -0.04 -0.04 0.04 | 0.09 0.10", "Si5 | 0.02 2.77 -0.02 | -0.03 0.02 0.03 | 0.07 0.13", "Si6 | 0.02 0.02 -2.77 | -0.03 -0.03 -0.02 | 0.07 0.13", "Si7 | 2.77 0.02 -0.02 | 0.02 -0.03 0.02 | 0.07 0.13", "Si8 | -2.84 -0.01 0.01 | 0.04 0.00 0.00 | 0.10 0.13", "Si9 | -0.01 -2.85 0.01 | 0.00 0.04 0.00 | 0.10 0.13", "Si10 | -0.01 -0.01 2.85 | 0.00 0.00 -0.04 | 0.10 0.13", "Si11 | 2.82 2.82 -2.82 | -0.04 -0.04 0.04 | 0.01 0.02"]}, "curves_in_HSE06": {"columns": "x | Q in u½Å | the cell's energy in eV above its own minimum, of Hf_i(+2) | of Hf_i(+1). Brackets mark a point that the curve leaves out, as one charge's electrons are changing their state there or before it, and a dash one that wasn't obtained.", "points": ["-6.35 | -6.08 | 2.591 | –", "-4.57 | -4.37 | 1.387 | (1.791)", "-2.90 | -2.78 | 0.583 | 0.958", "-1.35 | -1.29 | 0.131 | 0.382", "0.00 | 0.00 | 0.000 | 0.076", "0.25 | 0.24 | 0.005 | 0.043", "0.50 | 0.48 | 0.019 | 0.020", "0.75 | 0.72 | 0.044 | 0.005", "1.00 | 0.96 | 0.078 | 0.000", "2.33 | 2.24 | (0.186) | 0.154", "3.59 | 3.44 | – | 0.627", "4.78 | 4.58 | – | 1.426", "5.97 | 5.71 | – | 2.628"]}, "host_crystal": {"primitive_cell_Å": ["0.0000 2.7221 -2.7221", "-2.7221 -2.7221 0.0000", "0.0000 2.7221 2.7221"], "supercell_matrix": [[-3, -6, -3], [-3, 0, 3], [-3, 0, -3]], "nearest_image_Å": 16.3, "means_over_directions_in_HSE06": {"optical_permittivity": 11.22, "static_permittivity": 11.2}, "masses_of_one_band_and_valley_in_HSE06": {"electron": {"density_of_states": 0.32, "harmonic_mean": 0.26}, "hole": {"density_of_states": 0.57, "harmonic_mean": 0.22}}}, "notes_on_the_results": {"notes_with_values_in_HSE06_unless_they_name_another_method": ["Hf_i(+2) has parallel spins that are shared among several atoms, which a hybrid's single determinant may favour too much.", "In the search for starts Hf_i(+2) had another spin within 0.1 eV, so its spin is undecided.", "In r²SCAN the range of the electron's barrier includes an extension from a point at which two orbitals seem to mix, which tends to be too high."]}, "run_times": ["HSE06 relaxation and search for lower electronic states in our DFT code, 3 runs (217 atoms): 37 to 48 s each on one H100.", "HSE06 in our DFT code: both charges' relaxations, the points of both curves, and the searches for lower electronic states (217 atoms): 375 s on one H100.", "HSE06 relaxation of the perfect supercell, and band edges in the primitive cell, in our DFT code (216 atoms): 23 s on one H200.", "HSE06 electron–phonon couplings with the band edges in our DFT code (217 atoms): 303 s on one H100.", "DD-r²SCAN in our DFT code: both charges' relaxations, the points of both curves, and the searches for lower electronic states (217 atoms): 461 s on one H100.", "DD-r²SCAN relaxation of the perfect supercell, and band edges in the primitive cell, in our DFT code (216 atoms): 18 s on one H200.", "HISS in our DFT code: both charges' relaxations, the points of both curves, and the searches for lower electronic states (217 atoms): 541 s on one H100.", "HISS relaxation of the perfect supercell, and band edges in the primitive cell, in our DFT code (216 atoms): 29 s on one H100.", "r²SCAN in our DFT code: both charges' relaxations, the points of both curves, and the searches for lower electronic states (217 atoms): 4,055 s on 32 vCPUs (AMD EPYC 9755).", "r²SCAN relaxation of the perfect supercell, and band edges in the primitive cell, in our DFT code (216 atoms): 31 s on 32 vCPUs (AMD EPYC)."]}